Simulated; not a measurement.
{"title": "On β-ZrF₄(100) with one added ZrF₄ unit, Sn(acac)₂ hands one acac to one Zr atom, and leaves with one of the surface's halogen atoms", "sort": "barrier of a ligand exchange", "process": "A model of a step in thermal atomic layer etching. Materials and reagents are varied systematically, so this pair needn't be a known or workable etch.", "equation": "F* + Sn(acac)₂ → acac* + SnF(acac)", "notation": "A star marks what is bound to the surface. Each gas is the one written molecule, though some would condense or form dimers, as those of Al and Ga do strongly. acac is acetylacetonate.", "surface": "β-ZrF₄(100) with one added ZrF₄ unit. The reacting atom is the added Zr. It starts with 6 F as neighbours, of which 2 F are terminal. Only paths that hand the ligand to that atom were searched. A deeper search found a form 0.06 eV lower in r²SCAN+rVV10, from which no path was sought.", "series": [{"series": "On fluorides and fluorinated surfaces, Sn(acac)₂ hands one acac to a metal atom, and leaves with one of the surface's halogen atoms", "what_changes": "the surface", "here": "β-ZrF₄(100) with one added ZrF₄ unit"}, {"series": "On surfaces of ZrF₄, Sn(acac)₂ hands one acac to a metal atom, and leaves with one of the surface's halogen atoms", "what_changes": "the face or the site", "here": "β-ZrF₄(100) with one added ZrF₄ unit"}, {"series": "On β-ZrF₄(100) with one added ZrF₄ unit, a reagent hands one acac to one Zr atom, and leaves with one of the surface's halogen atoms", "what_changes": "the reagent", "here": "Sn(acac)₂"}], "method": {"slab": "The slab was cut from the crystal, at r²SCAN+rVV10's lattice, as a stoichiometric and nonpolar one whose ending the learned potential PET-MAD chose. Both its sides were relaxed in r²SCAN+rVV10 before its lowest atoms were held. One formula unit was then put on top, in the lowest place that the potential found, as a model of a rough surface. A search with that potential then led to a lower form of its top, which DFT confirmed and relaxed. For this record DFT relaxed all but the 54 held atoms of the slab's 165 (Zr₃₃F₁₃₂), in a periodic cell of 12.59 by 12.59 Å at 75° (1.54 nm²) that is 32.5 Å high.", "dft": "Plane-wave PAW DFT, with a cutoff of 570 eV (around which the plane waves fade out), the Γ point alone, Gaussian smearing of 0.02 eV and a dipole correction. Each gas is one molecule in a box, at the same cutoff. Structures were converged on r²SCAN+rVV10's own forces, to 0.03 eV/Å unless a doubt says otherwise, by our optimiser, in which a learned potential only chooses the next point. Each energy is then a single point with a search for lower electronic states, magnetic ones included. The values in HSE06-D3(BJ), rev-vdW-DF2, RPBE and ωB97M-V are such single points on r²SCAN+rVV10's structures, and not those methods' own minima or saddles. RPBE has no dispersion term, so can put a state that dispersion binds, as it does a large adsorbed molecule, far too high.", "search": "Paths were searched with the potential PET-MAD (PET-MAD-S 1.6, learned from r²SCAN without spin), with D3(BJ) added. From 56 choices of reacting atoms it relaxed 224 poses with the bonds half made, tried to climb from 44 of them to saddles, and drove the bonds from 20 other starts, and found 9 paths, repeats included. The choices were of these sorts: Sn goes to a terminal F of the same Zr atom; Sn goes to a terminal F that isn't bonded to that Zr atom; Sn goes to a bridging F of the same Zr atom; Sn goes to a bridging F that isn't bonded to that Zr atom. 2 of the lowest paths were then tried in DFT. The record gives one that runs downhill from the gas if there is one, and otherwise the lowest, preferring those without side reactions. A lower path, or another reaction altogether, may exist. Any barrier between the gas and the path's start wasn't searched for in DFT. Where a path's products lie above its saddle, it was ranked mostly by their energy in the potential.", "warnings": "The optimiser's points go through the program's interface for dynamics, which can warn of a trajectory's energy whenever the search jumps to an unrelated structure. A real change of electronic state at a given structure shows against its single point, and is then listed as a doubt."}, "known_errors": ["This sort missed our check against the temperatures at which chlorosilanes begin to exchange Cl for F on fluoride powders, which tests only an order. Over 14 cases, the path's highest point over the free reagent in r²SCAN+rVV10 put 16 of 22 like pairs (73%) in the measured order, where the mark was 75% and chance gives 50%. No other reagent or sort of surface was tested. Si(CH₃)₄, which doesn't react, lay above SiCl₄ on 5 of the 5 fluorides that have both values, where the mark was 5 of 6. No single step's measured barrier was found.", "A search with twice the effort and another seed led DFT to a highest saddle or a product over 0.1 eV lower in 8 of 28 repeated cases (by up to 1.19 eV), and to another sort of outcome in 3. On bare oxides alone, it found a lower one in 4 of 7. A finer k-mesh changed 14 cases' energies by 0.003 eV on average (0.4% of their mean size), and by at most 0.01.", "Molecules and crystals passed our check of the changes between like cases, against measured or tabulated enthalpies, which include the vibrations that these energies lack. r²SCAN+rVV10's mean errors, with their shares of the enthalpies' mean size, were 0.17 eV (5%) for 19 sublimations of halides, 0.10 eV (9%) for 13 gaseous dimers and adducts, 0.31 eV (33%) for 9 gas reactions that each exchange two to four F for Cl (half of it from InF₃ alone) and 0.33 eV (35%) for 4 reactions that form gaseous acetylacetonates. In the first two groups its values mostly lie above the enthalpies. On r²SCAN+rVV10's structures the four shares were 4, 8, 50 and 52% in HSE06-D3(BJ); 11, 10, 39 and 46% in rev-vdW-DF2; 43, 42, 41 and 53% in RPBE; 4, 5, 35 and 24% in ωB97M-V.", "Energies are electronic ones, extrapolated to no smearing, with no zero-point, thermal or entropy terms and no spin–orbit coupling. They hold for this slab and coverage, and the slab's size wasn't varied for this case.", "No deeper bound state was searched for in this case."], "doubts": ["Some of these results are doubtful; see the notes after them."], "reacting_bonds": {"site_and_mechanism": "Sn goes to a bridging F that isn't bonded to that Zr atom", "bonds_to_form": ["O167–Zr161", "Sn166–F128"], "bonds_to_break": ["Sn166–O167", "Sn166–O173"]}, "outcome": "No saddle was found, and the barrier is unknown. The atoms were dragged into the product's bonding, and fell out of it when they were let go. The path ends +0.01 eV from the products apart, with a force of 1.7 eV/Å, so it may rise well above them.", "values": [{"quantity": "barrier", "definition": "No saddle was found, in r²SCAN+rVV10. The other methods didn't test that.", "eV": null}, {"quantity": "adsorption energy", "definition": "The energy of the adsorbed complex less that of the reactants apart. It's negative where the gas binds, before it reacts. Only places near the reacting sites were searched.", "eV": {"r²SCAN+rVV10": -1.81, "HSE06-D3(BJ)": -1.93, "rev-vdW-DF2": -1.57, "RPBE": -0.36, "ωB97M-V": -1.84}, "agreement": "The slab's 4 methods with dispersion agree on the sign, and span 0.36 eV, or 20% of r²SCAN+rVV10's value. RPBE, without dispersion, has the same sign as r²SCAN+rVV10."}, {"quantity": "reaction energy", "definition": "The energy of the products apart less that of the reactants apart. It's negative where the step releases energy. The surface after was relaxed from this path's end, and may not be in its lowest form.", "eV": {"r²SCAN+rVV10": -0.2, "HSE06-D3(BJ)": -0.21, "rev-vdW-DF2": -0.15, "RPBE": 0.16, "ωB97M-V": -0.16}, "agreement": "The slab's 4 methods with dispersion agree on the sign, and span 0.06 eV, or 30% of r²SCAN+rVV10's value. RPBE, without dispersion, has the opposite sign to r²SCAN+rVV10."}, {"quantity": "reaction energy once the surface has settled", "definition": "The same equation's energy, with the surface after in the lowest form that a separate search found for the ligand on that atom. It was relaxed by DFT, at a cutoff of 570 eV throughout, and no path to it was calculated. This record's doubts don't cover that form. It counts from the lower form of the starting surface, and not from the path's own. In that form the metal atom has moved by 1.7 Å, and the value includes that. Any moves count from a rebuilt surface, 0.06 eV below the prepared one in r²SCAN+rVV10, in which the Zr atom has 6 F as neighbours. r²SCAN+rVV10 chose those forms, and in rev-vdW-DF2, RPBE and HSE06-D3(BJ) the path's own starting surface is lower.", "eV": {"r²SCAN+rVV10": -1.06, "rev-vdW-DF2": -1.3, "RPBE": -1.89, "HSE06-D3(BJ)": -1.4, "ωB97M-V": -1.04}, "agreement": "The slab's 4 methods with dispersion agree on the sign, and span 0.36 eV, or 34% of r²SCAN+rVV10's value. RPBE, without dispersion, has the same sign as r²SCAN+rVV10."}], "states": {"about": "All of these are r²SCAN+rVV10's, unless a key names another method. An atom's number is its place in the cell, and a bonded neighbour is any atom within about 1.3 times the sum of the covalent radii, which at a saddle can be a mere contact. Energies count from the surface before the step, with any arriving gas far away. Stiff vibrations are the harmonic ones above 1300 cm⁻¹, of the atoms around the reacting bonds alone. A slab's gap and edges are those of the whole thin slab at its k-points, surface states and underside included, so they aren't the material's own. Where a molecule has no bound empty level, its LUMO is a state of its box. The dipole is the whole cell's, and is positive where its positive end is on top.", "in_order": [{"state": "the surface before the step", "is": "a minimum", "bonded_neighbours_Å": {"F128": "Zr21 2.09, Zr30 2.10", "Zr161": "F164 1.88, F162 1.89, F165 2.09, F146 2.10, F163 2.16, F141 2.16"}, "bader_charges_e": {"F128": -0.74, "Zr161": 2.86}, "gap_eV": {"r²SCAN+rVV10": 5.22, "HSE06-D3(BJ)": 6.74}, "band_edges_from_the_vacuum_eV": {"r²SCAN+rVV10": {"highest_filled": -10.55, "lowest_empty": -5.33}, "HSE06-D3(BJ)": {"highest_filled": -11.74, "lowest_empty": -4.99}}, "dipole_e_Å": -0.05}, {"state": "the arriving gas", "is": "a molecule of SnC₁₀H₁₄O₄", "lengths_Å": {"Sn166–O167": 2.26, "Sn166–O173": 2.15}, "stiff_vibrations_per_cm": [1402, 1562], "bonded_neighbours_Å": {"Sn166": "O173 2.15, O187 2.15, O167 2.26, O181 2.26", "O167": "C168 1.26, Sn166 2.26", "O173": "C171 1.28, Sn166 2.15"}, "bader_charges_e": {"Sn166": 1.45, "O167": -1.24, "O173": -1.25}, "homo_lumo_gap_eV": {"r²SCAN+rVV10": 3.75, "HSE06-D3(BJ)": 4.62}}, {"state": "the adsorbed complex", "is": "a minimum off the path, the lowest that was found with the gas whole, which may lie at another site", "energy_eV": -1.81, "lengths_Å": {"Sn166–O167": 2.14, "Sn166–O173": 2.14, "O181–Zr161": 2.03, "Sn166–F145": 2.72}, "stiff_vibrations_per_cm": [1376, 1541], "bonded_neighbours_Å": {"F145": "Zr24 1.95", "Zr161": "F162 1.91, F164 1.92, F146 2.14, F141 2.23, F165 2.27, F163 2.37, O181 2.03", "Sn166": "O167 2.14, O173 2.14, O187 2.15", "O167": "C168 1.28, Sn166 2.14", "O173": "C171 1.28, Sn166 2.14", "O181": "C182 1.28, Zr161 2.03"}, "bader_charges_e": {"F145": -0.73, "Zr161": 2.85, "Sn166": 1.52, "O167": -1.24, "O173": -1.24, "O181": -1.25, "sum over the atoms from the gas": 0.26}, "gap_eV": {"r²SCAN+rVV10": 2.33, "HSE06-D3(BJ)": 3.13}, "dipole_e_Å": 1.4, "other_bonds_since_the_reactants": "Zr161–O181 formed, and Sn166–O181 parted"}, {"state": "the path's start", "is": "a minimum", "energy_eV": -1.34, "lengths_Å": {"O167–Zr161": 2.15, "Sn166–F128": 3.29, "Sn166–O167": 3.0, "Sn166–O173": 2.14}}, {"state": "the path's end", "is": "no minimum, but the point to which the atoms were dragged", "energy_eV": -0.19, "lengths_Å": {"O167–Zr161": 2.0, "Sn166–F128": 2.5, "Sn166–O167": 3.81, "Sn166–O173": 3.31}, "other_bonds_since_the_reactants": "F147–Sn166 formed"}, {"state": "the surface after the step", "is": "a minimum", "lengths_Å": {"O167–Zr161": 2.91}, "stiff_vibrations_per_cm": [1322, 1509], "bonded_neighbours_Å": {"Zr161": "F162 1.89, F164 1.90, F146 2.08, F141 2.20, F163 2.27, O173 2.07", "O167": "C168 1.31, Zr30 2.10", "O173": "C171 1.28, Zr161 2.07"}, "bader_charges_e": {"Zr161": 2.82, "O167": -1.26, "O173": -1.24}, "gap_eV": {"r²SCAN+rVV10": 2.68, "HSE06-D3(BJ)": 3.54}, "band_edges_from_the_vacuum_eV": {"r²SCAN+rVV10": {"highest_filled": -6.82, "lowest_empty": -4.14}, "HSE06-D3(BJ)": {"highest_filled": -7.33, "lowest_empty": -3.79}}, "dipole_e_Å": 0.96, "other_bonds_since_the_reactants": "Zr21–F165, Zr30–O167 and Zr161–O173 formed, and Zr161–F165 parted"}, {"state": "the leaving gas", "is": "a molecule of SnC₅H₇O₂F", "lengths_Å": {"Sn166–F128": 1.96}, "bonded_neighbours_Å": {"F128": "Sn166 1.96", "Sn166": "F128 1.96, O181 2.13, O187 2.13"}, "bader_charges_e": {"F128": -0.76, "Sn166": 1.44}, "homo_lumo_gap_eV": {"r²SCAN+rVV10": 3.84, "HSE06-D3(BJ)": 4.66}}]}, "structures": {"about": "Positions in Å of the reacting groups and the atoms that hold them, with the vacuum along +z. The minima and saddles are r²SCAN+rVV10's. The slab is periodic in its plane, so two bonded atoms may be printed a cell apart.", "the path's start": "Zr21 6.10 9.69 17.85; Zr30 7.33 5.78 17.95; F128 6.27 7.63 17.90; F141 7.92 9.60 18.80; F146 10.58 7.83 18.29; Zr161 9.57 8.70 19.97; F162 9.56 10.29 21.02; F163 10.71 10.41 18.77; F164 11.06 7.92 20.87; F165 8.34 7.03 19.24; Sn166 5.54 7.05 21.05; O167 8.31 8.07 21.59; C168 8.46 8.29 22.86; C169 9.82 8.06 23.45; C170 7.46 8.76 23.70; C171 6.13 9.09 23.38; C172 5.34 9.92 24.35; O173 5.50 8.76 22.33; H174 9.78 8.05 24.54; H175 10.50 8.85 23.12; H176 10.23 7.12 23.08; H177 7.76 8.98 24.71; H178 4.96 10.80 23.82; H179 5.92 10.24 25.21; H180 4.47 9.36 24.67; O181 3.43 7.16 21.24; C182 2.67 6.40 21.93; C183 1.22 6.50 21.63; C184 3.11 5.50 22.92; C185 4.43 5.31 23.34; C186 4.72 4.36 24.46; O187 5.47 5.88 22.84; H188 0.93 7.55 21.50; H189 0.59 6.03 22.38; H190 1.03 6.02 20.67; H191 2.35 4.93 23.43; H192 3.83 3.90 24.86; H193 5.25 4.90 25.25; H194 5.41 3.59 24.10", "the surface after the step": "Zr21 6.16 9.68 17.90; Zr30 7.28 5.74 17.95; F141 8.12 9.48 18.63; F146 10.51 7.82 18.36; Zr161 9.72 8.85 19.99; F162 10.60 10.00 21.21; F163 10.68 10.51 18.77; F164 10.33 7.33 20.96; F165 6.29 7.62 18.07; O167 7.97 6.54 19.76; C168 7.94 6.06 20.98; C169 8.40 4.67 21.22; C170 7.50 6.85 22.04; C171 7.41 8.24 22.03; C172 6.66 8.98 23.08; O173 8.02 8.96 21.17; H174 8.18 4.35 22.24; H175 9.49 4.70 21.09; H176 8.00 3.96 20.50; H177 7.25 6.34 22.96; H178 5.88 9.56 22.57; H179 7.32 9.70 23.57; H180 6.21 8.32 23.81"}, "notes_on_the_results": {"doubts": ["The path's start is a minimum at -1.34 eV in r²SCAN+rVV10, in which Sn166–O167 parted already. No saddle was located for that, and the path covers only the way on from there.", "Another proposed path, which might be lower, came to nothing in DFT. The path has a hump, at which no saddle was found.", "In the adsorbed complex the molecule comes within 3.0 Å of its periodic image, so the values are those of a crowded layer.", "This path leaves the surface 0.92 eV above its lowest form, so its reaction energy, and any rise to its products, overstate what the exchange has to cost from this start once the metal atom can move.", "In the adsorbed complex one of an acac's two O has largely left its centre for the reacting atom, and values that count from or to this state include that. "]}, "run_times": ["search for a molecule's low forms with the learned potential OrbMol-v2, 2 runs (16 to 29 atoms): 108 to 932 s each on 8 vCPUs (AMD EPYC).", "search for the step's paths with the learned potential PET-MAD and D3(BJ) (194 atoms): 17,696 s on 16 vCPUs (AMD EPYC).", "r²SCAN+rVV10 relaxation, with the learned potential PET-MAD choosing the steps, 12 runs (165 to 194 atoms): 107 to 539 s each on 16 vCPUs (AMD EPYC, AMD EPYC 9755, Intel Xeon, Intel Xeon 6975P-C).", "r²SCAN+rVV10 single point, with a search for lower electronic states, 14 runs (165 to 194 atoms): 191 to 751 s each on 16 vCPUs (AMD EPYC, AMD EPYC 9755, Intel Xeon, Intel Xeon Platinum 8488C).", "r²SCAN+rVV10 relaxation of a molecule in the DFT code, with the learned potential PET-MAD choosing the steps, 2 runs (29 atoms): 73 to 370 s each on 16 vCPUs (AMD EPYC).", "r²SCAN+rVV10 single point of a molecule in the DFT code, with a search for lower electronic states, 2 runs (29 atoms): 47 s each on 16 vCPUs (AMD EPYC).", "r²SCAN+rVV10 search for saddles and their ends in the DFT code, with the learned potential PET-MAD choosing the steps (194 atoms): 30,299 s on 16 vCPUs (Intel Xeon).", "r²SCAN+rVV10 relaxation of a molecule in the DFT code, with the learned potential PET-MAD choosing the steps, 2 runs (16 atoms): 56 to 102 s each on 8 vCPUs (AMD EPYC, Intel Xeon).", "r²SCAN+rVV10 single point of a molecule in the DFT code, with a search for lower electronic states, 3 runs (16 atoms): 53 to 171 s each on 8 vCPUs (AMD EPYC, Intel Xeon).", "rev-vdW-DF2 single point of a molecule in the DFT code, with a search for lower electronic states, 2 runs (29 atoms): 32 to 41 s each on 16 vCPUs (AMD EPYC).", "RPBE single point of a molecule in the DFT code, with a search for lower electronic states, 2 runs (29 atoms): 17 to 22 s each on 16 vCPUs (AMD EPYC, Intel Xeon).", "HSE06-D3(BJ) single point of a molecule in the DFT code, with a search for lower electronic states, 4 runs (16 to 29 atoms): 10 to 19 s each on one H200.", "ωB97M-V single point of a molecule in the DFT code, with a search for lower electronic states, 2 runs (16 to 29 atoms): 19 to 26 s each on one H100.", "rev-vdW-DF2 single point of a molecule in the DFT code, with a search for lower electronic states, 2 runs (16 atoms): 34 to 44 s each on 8 vCPUs (AMD EPYC).", "RPBE single point of a molecule in the DFT code, with a search for lower electronic states, 2 runs (16 atoms): 20 to 27 s each on 8 vCPUs (AMD EPYC).", "rev-vdW-DF2 single point, with a search for lower electronic states, 3 runs (165 to 178 atoms): 91 to 188 s each on 16 vCPUs (AMD EPYC, AMD EPYC 9755).", "RPBE single point, with a search for lower electronic states, 3 runs (165 to 178 atoms): 73 to 174 s each on 16 vCPUs (AMD EPYC 9755, Intel Xeon).", "HSE06-D3(BJ) single point, with a search for lower electronic states (165 atoms): 20 s on one H200.", "ωB97M-V single point, with a search for lower electronic states (165 atoms): 54 s on one H200.", "rev-vdW-DF2 single points on 2 structures in the DFT code, with a search for lower electronic states (194 atoms): 263 s on 16 vCPUs (AMD EPYC).", "RPBE single points on 2 structures in the DFT code, with a search for lower electronic states (194 atoms): 143 s on 16 vCPUs (AMD EPYC).", "HSE06-D3(BJ) single points on 2 structures in the DFT code, with a search for lower electronic states (194 atoms): 56 s on one H100.", "ωB97M-V single points on 2 structures in the DFT code, with a search for lower electronic states (194 atoms): 141 s on one H100.", "r²SCAN+rVV10 force constants by finite differences in the DFT code, 4 runs (29 to 194 atoms): 433 to 4,713 s each on 16 vCPUs (AMD EPYC, Intel Xeon).", "r²SCAN+rVV10 force constants by finite differences in the DFT code (16 atoms): 155 s on 8 vCPUs (AMD EPYC).", "search for low forms with the learned potential PET-MAD and D3(BJ), 3 runs (160 to 178 atoms): 2,609 to 5,176 s each on 16 vCPUs (AMD EPYC, Intel Xeon).", "search for low forms with the learned potential PET-MAD and D3(BJ) (165 atoms): 3,458 s on 32 vCPUs (AMD EPYC).", "HSE06-D3(BJ) single point, with a search for lower electronic states, 2 runs (165 to 178 atoms): 23 to 27 s each on one H100.", "ωB97M-V single point, with a search for lower electronic states, 2 runs (165 to 178 atoms): 79 to 89 s each on one H100.", "r²SCAN+rVV10 relaxation of a molecule in the DFT code, with the learned potential OrbMol-v2 choosing the steps, 2 runs (16 to 29 atoms): 28 to 823 s each on 16 vCPUs (AMD EPYC).", "ωB97M-V single point of a molecule in the DFT code, with a search for lower electronic states, 2 runs (16 to 29 atoms): 23 to 29 s each on one H200."]}